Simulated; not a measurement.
{"formula": "BN", "crystal": "cubic BN", "space_group": "F-43m", "property": "how much a point defect lowers the lattice thermal conductivity", "of": {"defect": "Si on N's site", "site": "4c (0.25, 0.25, 0.25)", "charge": -1, "unpaired_electrons": 0, "guest's_distance_from_that_site_in_r²SCAN_Å": 0.0, "masses_amu": {"Si": 28.1, "N": 14.0}, "1e20_per_cm3_as_percent_of_the_atoms": 0.059}, "series": ["Defects on N's site in cubic BN, at a charge of −1, as scatterers of heat", "Si on N's site in cubic BN, at each charge, as a scatterer of heat", "Si on N's site in different crystals, at a charge of −1, as a scatterer of heat"], "method": {"programs": "VASP 6.6.1 for the forces, phono3py 4.13 for three-phonon scattering and the Boltzmann equation, FourPhonon 1.3 for four-phonon scattering, and our own scripts for the sum over the three lowest branches, isotope scattering (by Tamura's formula), relaxations, force constants and T-matrix", "steps": ["The defect's spin and starting structure were taken from a separate search of ours in VASP, among several structures. By that search's energies in r²SCAN, set against HSE06's band edges, this is its stable charge for Fermi levels from 3.08 to 5.79 eV above the valence-band top, in a gap of 5.79 eV.", "It was relaxed in r²SCAN in supercells of 64 and 216 sites, and from r²SCAN's structure in HSE06 and in PBEsol in 64, each at that method's own lattice constants, in a uniform background charge. Since one k-point can distort a defect in the small supercell, r²SCAN relaxed it there with 4 symmetric ones, and the force that one alone then leaves was taken out of the other two methods' relaxations. Its distances and stretching constants are given for the large supercell in r²SCAN, and for the small one in the other two.", "In each of those, force constants were calculated for the guest and its first neighbours, and for any far-moved or spin-bearing atoms and their neighbours, by moves of ±0.02 Å, with symmetry used for equivalent atoms. In r²SCAN's small supercell that was done for the nearest 17 atoms, out to about the second neighbours, and every method takes the outer ones' part from there. HSE06 and PBEsol take the change from the small supercell to the large one from r²SCAN. Further out, to about 7 Å, the change in the force constants comes from the defect's strain and the pure crystal's third-order constants.", "Each phonon's rate of scattering is the T-matrix's, which holds to all orders for one defect in an endless crystal (after Mingo and others, 2010). It's averaged over the defect's orientations, multiplied by the concentration, and added to the phonon's other rates. A rate that is given for a frequency is a weighted mean over the phonons within about 12% of it, each scaled to it as the fourth power (or within about 20% and as the square, for the pure crystal's). So near a sharp resonance it can be far from the rate at that very frequency. Mass and bonds interfere, so their separate parts don't add up to the whole. A resonance here is a frequency at which one scattering channel's phase shift rises through an odd multiple of π/2, where that channel scatters as strongly as it can. It may be sharp or very broad, and is counted only if the shift goes on by at least 0.1π before it falls back. The shifts are found with the crystal's spectrum smoothed over about 0.2% of its highest frequency, so a resonance that needs a sharper feature of that spectrum, such as a flat band's edge, isn't counted. In 200 tests on coarser grids of frequencies and wavevectors, 96% gave the same result within 3%. In the others the lowest resonance moved by up to 60%, or was found on only one grid.", "The pure crystal was relaxed in each method, at 0 K and with no thermal expansion. HSE06's was relaxed in r²SCAN with the hybrid's change in the forces and stress added, as found in a supercell of 64 atoms.", "Its harmonic force constants come from moving each atom by ±0.02 Å, in r²SCAN in a supercell of 216 atoms. HSE06's and PBEsol's are those, plus the method's own difference from r²SCAN in 64 atoms. Each supercell has one k-point, away from Γ, and a cutoff of 420 eV. The dipoles' long-range part has VASP's Born charges in PBEsol, and the electronic permittivity in r²SCAN from our DFT code. It's multiplied by 0.97 in HSE06 and 0.83 in PBEsol, as fitted to their distant force constants.", "Its third- and fourth-order constants were fitted to the forces in small, randomly shaken supercells, in r²SCAN and in PBEsol. HSE06 has no fit of its own. It takes r²SCAN's, with the third order multiplied by 1.06, the ratio of the two methods' cubic forces in one shaken supercell.", "The conductivity is the lattice's alone, with three-phonon, four-phonon and natural isotope scattering, and is a mean over directions unless one is named. Relaxation times were summed over a mesh of 29,791 wavevectors, except in the three lowest branches, which our own script summed over 6,000 distinct ones that crowd towards Γ. There the three- and four-phonon rates are interpolated, with the three-phonon ones near Γ calculated on meshes two and four times as fine. For longer waves than were calculated, both are taken to fall as the square of the frequency. What the full solution of the Boltzmann equation adds to the relaxation times' result was taken from a mesh of 9,261 wavevectors, and the tunnelling between branches was added."], "known_error": "This method missed our pass mark against measurements at 300 K. For 11 impurities that give few free carriers, r²SCAN's added thermal resistivity is typically off by a factor of 1.6, either way, where the mark was 1.5. The worst three are off by 2.5 to 3, and the conductivity itself typically by 22%. Of 21 pairs of their samples that differ clearly, 15 are in the right order. A twelfth impurity gave no result. It's much worse for dopants that give free carriers. For five in Si, 3C-SiC and GaN, the measured added resistivity is typically four times r²SCAN's, and can be far more, probably because the carriers' own scattering is left out. So these values aren't those of a crystal with that many free carriers. The change in the force constants is cut off beyond the nearest atoms, in every method alike. Against r²SCAN's own forces for a frozen sound wave, on ten dopants, that put the bonds' part of the scattering off by about 10% in the middle of the acoustic band, and by a typical factor of 1.5 (2.7 at worst) at the lowest frequencies tested, either way. Against published calculations of 12 defects, r²SCAN's added resistivity is within 40% for nine. For three shallow dopants it's about two to four times smaller than theirs, which we haven't explained."}, "results": {"r²SCAN": {"mean_conductivity_at_300_K_without_free_carriers_W_per_m_K": {"pure": 788, "1e17 per cm³": 787, "1e18 per cm³": 776, "1e19 per cm³": 697, "1e20 per cm³": 455, "1e21 per cm³": 211}, "defects_per_cm3_that_lower_it_by": {"a tenth": 8.2e+18, "half": 1.6e+20}, "with_1e20_defects_per_cm3": {"fall_at_300_K_percent": 42, "added_thermal_resistivity_at_300_K_m_K_per_kW": 0.93, "conductivity_at_300_K_with_part_of_the_scattering_W_per_m_K": {"the change of mass alone": 558, "the change of the bonds alone": 551}, "other_conductivities_W_per_m_K": {"at 200 K": {"pure": 1530, "with_defects": 920}, "at 400 K": {"pure": 588, "with_defects": 346}, "at 600 K": {"pure": 414, "with_defects": 266}, "with boundaries that limit free paths to 20 nm, at 300 K": {"pure": 67.5, "with_defects": 55.4}, "with boundaries that limit free paths to 100 nm, at 300 K": {"pure": 216, "with_defects": 140}, "with boundaries that limit free paths to 1000 nm, at 300 K": {"pure": 535, "with_defects": 290}}, "below_which_half_of_the_heat_is_carried_by_relaxation_times_at_300_K": {"frequency_THz": {"pure": 11}, "free_path_nm": {"pure": 270}}, "mean_scattering_rates_of_phonons_at_300_K_per_ns": {"3 THz": {"by_the_defects": 0.07, "by_their_mass_alone": 0.029, "by_their_bonds_alone": 0.041, "in_the_pure_crystal": 5.4}, "4 THz": {"by_the_defects": 0.23, "by_their_mass_alone": 0.098, "by_their_bonds_alone": 0.13, "in_the_pure_crystal": 9.0}, "6 THz": {"by_the_defects": 1.4, "by_their_mass_alone": 0.59, "by_their_bonds_alone": 0.74, "in_the_pure_crystal": 19}, "8 THz": {"by_the_defects": 6.1, "by_their_mass_alone": 2.4, "by_their_bonds_alone": 2.7, "in_the_pure_crystal": 27}, "12 THz": {"by_the_defects": 130, "by_their_mass_alone": 28, "by_their_bonds_alone": 21, "in_the_pure_crystal": 39}, "16 THz": {"by_the_defects": 150, "by_their_mass_alone": 63, "by_their_bonds_alone": 110, "in_the_pure_crystal": 69}}}, "lowest_resonance": {"frequency_THz": 13}, "the_guest's_neighbours": [{"to": "4 B", "distance_Å": 1.79, "stretching_constant_eV_per_Å2": 27.1}], "N's_neighbours_in_the_pure_crystal": [{"to": "4 B", "distance_Å": 1.56, "stretching_constant_eV_per_Å2": 9.3}], "principal_stiffnesses_against_moving_that_atom_alone_eV_per_Å2": {"Si": [48.8, 48.8, 48.8], "N in the pure crystal": [38.5, 38.5, 38.5]}}, "HSE06": {"mean_conductivity_at_300_K_without_free_carriers_W_per_m_K": {"pure": 879, "1e17 per cm³": 877, "1e18 per cm³": 864, "1e19 per cm³": 770, "1e20 per cm³": 494, "1e21 per cm³": 226}, "defects_per_cm3_that_lower_it_by": {"a tenth": 7.5e+18, "half": 1.5e+20}, "with_1e20_defects_per_cm3": {"fall_at_300_K_percent": 44, "added_thermal_resistivity_at_300_K_m_K_per_kW": 0.88, "conductivity_at_300_K_with_part_of_the_scattering_W_per_m_K": {"the change of mass alone": 621, "the change of the bonds alone": 602}, "other_conductivities_W_per_m_K": {"at 200 K": {"pure": 1720, "with_defects": 1000}, "at 400 K": {"pure": 651, "with_defects": 374}, "at 600 K": {"pure": 460, "with_defects": 289}, "with boundaries that limit free paths to 20 nm, at 300 K": {"pure": 69.4, "with_defects": 56.8}, "with boundaries that limit free paths to 100 nm, at 300 K": {"pure": 226, "with_defects": 144}, "with boundaries that limit free paths to 1000 nm, at 300 K": {"pure": 579, "with_defects": 303}}, "below_which_half_of_the_heat_is_carried_by_relaxation_times_at_300_K": {"frequency_THz": {"pure": 11}, "free_path_nm": {"pure": 310}}, "mean_scattering_rates_of_phonons_at_300_K_per_ns": {"3 THz": {"by_the_defects": 0.074, "by_their_mass_alone": 0.028, "by_their_bonds_alone": 0.046, "in_the_pure_crystal": 4.7}, "4 THz": {"by_the_defects": 0.25, "by_their_mass_alone": 0.093, "by_their_bonds_alone": 0.15, "in_the_pure_crystal": 8.4}, "6 THz": {"by_the_defects": 1.5, "by_their_mass_alone": 0.56, "by_their_bonds_alone": 0.82, "in_the_pure_crystal": 16}, "8 THz": {"by_the_defects": 6.5, "by_their_mass_alone": 2.3, "by_their_bonds_alone": 3.0, "in_the_pure_crystal": 23}, "12 THz": {"by_the_defects": 150, "by_their_mass_alone": 26, "by_their_bonds_alone": 23, "in_the_pure_crystal": 35}, "16 THz": {"by_the_defects": 150, "by_their_mass_alone": 63, "by_their_bonds_alone": 120, "in_the_pure_crystal": 65}}}, "lowest_resonance": {"frequency_THz": 13}, "the_guest's_neighbours": [{"to": "4 B", "distance_Å": 1.78, "stretching_constant_eV_per_Å2": 28.4}], "N's_neighbours_in_the_pure_crystal": [{"to": "4 B", "distance_Å": 1.56, "stretching_constant_eV_per_Å2": 10.5}], "principal_stiffnesses_against_moving_that_atom_alone_eV_per_Å2": {"Si": [49.0, 49.0, 49.0], "N in the pure crystal": [40.2, 40.2, 40.2]}}, "PBEsol": {"mean_conductivity_at_300_K_without_free_carriers_W_per_m_K": {"pure": 844, "1e17 per cm³": 842, "1e18 per cm³": 829, "1e19 per cm³": 735, "1e20 per cm³": 466, "1e21 per cm³": 210}, "defects_per_cm3_that_lower_it_by": {"a tenth": 7.2e+18, "half": 1.4e+20}, "with_1e20_defects_per_cm3": {"fall_at_300_K_percent": 45, "added_thermal_resistivity_at_300_K_m_K_per_kW": 0.96, "conductivity_at_300_K_with_part_of_the_scattering_W_per_m_K": {"the change of mass alone": 594, "the change of the bonds alone": 568}, "other_conductivities_W_per_m_K": {"at 200 K": {"pure": 1640, "with_defects": 935}, "at 400 K": {"pure": 626, "with_defects": 356}, "at 600 K": {"pure": 436, "with_defects": 274}, "with boundaries that limit free paths to 20 nm, at 300 K": {"pure": 69.5, "with_defects": 56.7}, "with boundaries that limit free paths to 100 nm, at 300 K": {"pure": 225, "with_defects": 142}, "with boundaries that limit free paths to 1000 nm, at 300 K": {"pure": 566, "with_defects": 292}}, "below_which_half_of_the_heat_is_carried_by_relaxation_times_at_300_K": {"frequency_THz": {"pure": 11}, "free_path_nm": {"pure": 290}}, "mean_scattering_rates_of_phonons_at_300_K_per_ns": {"3 THz": {"by_the_defects": 0.084, "by_their_mass_alone": 0.031, "by_their_bonds_alone": 0.052, "in_the_pure_crystal": 5.2}, "4 THz": {"by_the_defects": 0.28, "by_their_mass_alone": 0.1, "by_their_bonds_alone": 0.17, "in_the_pure_crystal": 9.2}, "6 THz": {"by_the_defects": 1.7, "by_their_mass_alone": 0.63, "by_their_bonds_alone": 0.94, "in_the_pure_crystal": 17}, "8 THz": {"by_the_defects": 8.3, "by_their_mass_alone": 2.6, "by_their_bonds_alone": 3.5, "in_the_pure_crystal": 23}, "12 THz": {"by_the_defects": 190, "by_their_mass_alone": 32, "by_their_bonds_alone": 31, "in_the_pure_crystal": 37}, "16 THz": {"by_the_defects": 150, "by_their_mass_alone": 59, "by_their_bonds_alone": 120, "in_the_pure_crystal": 69}}}, "lowest_resonance": {"frequency_THz": 12}, "the_guest's_neighbours": [{"to": "4 B", "distance_Å": 1.79, "stretching_constant_eV_per_Å2": 26.6}], "N's_neighbours_in_the_pure_crystal": [{"to": "4 B", "distance_Å": 1.56, "stretching_constant_eV_per_Å2": 10.0}], "principal_stiffnesses_against_moving_that_atom_alone_eV_per_Å2": {"Si": [45.8, 45.8, 45.8], "N in the pure crystal": [37.6, 37.6, 37.6]}}}, "agreement": "At 300 K, 1e20 of these defects per cm³ lower the mean conductivity by 42% in r²SCAN, 44% in HSE06 and 45% in PBEsol. So the methods agree closely on the added resistivity, whose largest value is 1.09 times the smallest. Beside that of the N that it replaces, the guest's mean stiffness is 27% higher in r²SCAN, 22% higher in HSE06 and 22% higher in PBEsol. In every method the changes of mass and of the bonds scatter about equally. The lowest resonance is at 13 THz in r²SCAN, 13 THz in HSE06 and 12 THz in PBEsol.", "structure": {"host": {"cell_in_Å": {"r²SCAN": {"a": 3.613}, "HSE06": {"a": 3.597}, "PBEsol": {"a": 3.607}}, "sites_in_r²SCAN": [["B", "4a", 0.0, 0.0, 0.0], ["N", "4c", 0.25, 0.25, 0.25]], "starting_structure": "a measured one from the Crystallography Open Database"}, "the_guest's_place_in_r²SCAN_as_fractions_of_the_cell": [0.25, 0.25, 0.25], "nearby_atoms_in_r²SCAN_in_Å_from_the_guest_with_x_along_a_and_y_in_the_plane_of_a_and_b": [["Si", 0.0, 0.0, 0.0], ["B", -1.03, -1.03, -1.03], ["B", 1.03, 1.03, -1.03], ["B", 1.03, -1.03, 1.03], ["B", -1.03, 1.03, 1.03], ["N", 1.87, 1.87, 0.0], ["N", -1.87, -1.87, 0.0], ["N", -1.87, 0.0, -1.87], ["N", 0.0, 1.87, -1.87], ["N", 1.87, 0.0, 1.87], ["N", 0.0, -1.87, 1.87], ["N", 1.87, -1.87, 0.0], ["N", 0.0, -1.87, -1.87], ["N", 1.87, 0.0, -1.87], ["N", -1.87, 1.87, 0.0], ["N", -1.87, 0.0, 1.87], ["N", 0.0, 1.87, 1.87]]}, "notes": {"on all the methods": ["These values are for this defect alone, spread at random, with no clusters or precipitates. The higher concentrations may be far more than the crystal can dissolve.", "A charged defect comes with free carriers or with other defects that balance its charge, and their own scattering is left out, as is any heat that carriers conduct. For a shallow dopant, the free carriers can scatter more than the dopant does.", "The charge's pull on the ions is included only within the supercell. In 16 tests in r²SCAN, carrying it on to 11 Å by Coulomb's law typically raised the added resistivity by about 10% (from −4 to +21%), so it's probably a little low here, unless other charges screen that pull. The rates at the lowest frequencies typically rose by half, and at most nearly threefold, while some others fell. In 56 more tests it moved the lowest resonance by over 10% in about a tenth, and at most by a factor of two.", "Spin–orbit coupling is left out.", "In r²SCAN, the added resistivity at 1e20 per cm³ changes by 1.4% without the finest mesh of wavevectors, by relaxation times, and by 3.8% if the second neighbours' own force constants come from the strain alone.", "The pure crystal's own force constants and scattering rates were calculated once beforehand, in 86 core-hours, which the runs below leave out.", "VASP prints its BRMIX warning once in a charged cell's first, rough run, since that starts from neutral atoms' density. That one is harmless."]}, "run_times": ["r²SCAN relaxation in VASP (64 atoms): 105 s on 32 vCPUs (AMD EPYC).", "r²SCAN relaxation in VASP, 2 runs (64 to 216 atoms): 35 to 640 s each on 16 vCPUs (AMD EPYC).", "r²SCAN force constants in VASP, 2 runs (64 to 216 atoms): 356 to 2,377 s each on 16 vCPUs (AMD EPYC).", "the change in the force constants, and the supercell's stability, 4 runs: 1 to 2 s each on 4 vCPUs (AMD EPYC, Intel Xeon).", "the T-matrix, and the Boltzmann equation in phono3py, 3 runs: 268 to 431 s each on 16 vCPUs (AMD EPYC).", "the scattering's phase shifts, for any resonances, 3 runs: 103 to 116 s each on 16 vCPUs (AMD EPYC).", "HSE06 relaxation in VASP (64 atoms): 147 s on 16 vCPUs (AMD EPYC).", "HSE06 force constants in VASP (64 atoms): 369 s on 16 vCPUs (AMD EPYC).", "PBEsol relaxation in VASP (64 atoms): 39 s on 16 vCPUs (AMD EPYC).", "PBEsol force constants in VASP (64 atoms): 91 s on 16 vCPUs (AMD EPYC)."]}